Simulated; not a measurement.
{"formula": "PbSnTe2", "space_group": "R3m", "property": "Seebeck coefficient against doping and temperature", "of": {"carriers": "holes"}, "method": {"name": "Boltzmann equation at a constant relaxation time, on HSE06's bands with spin–orbit coupling, as our own script fitted them to its levels and r²SCAN's", "program": "The DFT code and BoltzTraP2 26.3.1", "known_error": "In our tests on five undoped semimetals at 300 K, it had the wrong sign in two, and missed the measured coefficients by 8 to 79 μV/K, while it gave another, Fe₂VAl, a false gap of about 1 eV. In later tests with the DFT code on ScAs and WSi₂, whose bands overlap by over 1 eV, it had the right signs, and missed their small coefficients by up to 7 μV/K. In our tests on 16 doped crystals with gaps under 1 eV in r²SCAN, it missed 66 measured coefficients by 20 μV/K in the median, and nine in ten by under 70. Our checks add no k-points between the lines that a note describes, so a value can occasionally be off by several times what they show, above all where many bands cross near an edge, as in a supercell."}, "notes": ["Each mass is that of one parabolic band with as many holes and the same conductivity or Seebeck coefficient. Those are of the holes alone, and count the undoped crystal's own among them.", "The values without an axis are for grains of all orientations side by side.", "While one sign of carrier conducts, the coefficient depends on how the relaxation time changes with energy, and not on its length. The second set of values has scattering in proportion to the density of states, which in doped crystals missed measurements by more, nearly always falling short, and sometimes had the wrong sign.", "Doping only moves the Fermi level in the static crystal's bands, which is crude at 10²¹ per cm³. Phonon drag and polarons are left out, and whether the crystal can be so doped or so heated isn't calculated.", "The remaining notes are on the crystal's structure and ground state.", "Without spin–orbit coupling, the gap in r²SCAN+rVV10 of a compound of Pb, Bi or Po can be far wider than the real one, as it is in PbTe and Bi₂Te₃.", "With spin–orbit coupling a gap in r²SCAN+rVV10 is usually too narrow, so it needn't be nearer the real one than the gap without."], "caution": "Some of these results are doubtful; see the notes after them.", "values": {"net_doping_per_cm3": [1e+18, 1e+19, 1e+20, 1e+21], "seebeck_coefficient_microvolt_per_K": {"300 K": [229, 165, 91, 23], "600 K": [null, 127, 158, 49], "900 K": [-46, -3, 167, 76]}, "seebeck_coefficient_with_scattering_by_density_of_states_microvolt_per_K": {"300 K": [247, 79, 12, 11], "600 K": [null, 107, 41, 21], "900 K": [11, 29, 65, 31]}, "seebeck_coefficient_by_axis_microvolt_per_K": {"a": {"300 K": [262, 162, 87, 21], "600 K": [null, 169, 153, 44], "900 K": [null, null, 172, 67]}, "c": {"300 K": [null, 177, 102, 28], "600 K": [-148, 29, 172, 60], "900 K": [-130, -91, 156, 93]}}, "conductivity_over_relaxation_time_1e18_per_ohm_m_s": {"300 K": [0.21, 1.5, 10, 60], "600 K": [1.6, 1.9, 9.3, 58], "900 K": [5.0, 5.0, 9.2, 56]}, "conductivity_over_relaxation_time_by_axis_1e18_per_ohm_m_s": {"a": {"300 K": [0.24, 1.8, 12, 61], "600 K": [1.5, 2.0, 10, 59], "900 K": [4.6, 4.7, 9.7, 56]}, "c": {"300 K": [0.15, 0.96, 7.8, 57], "600 K": [1.8, 1.7, 7.4, 57], "900 K": [6.0, 5.6, 8.0, 56]}}, "undoped_seebeck_coefficient_microvolt_per_K": {"300 K": null, "600 K": null, "900 K": -51}, "undoped_seebeck_coefficient_with_scattering_by_density_of_states_microvolt_per_K": {"300 K": null, "600 K": null, "900 K": 9}, "undoped_seebeck_coefficient_by_axis_microvolt_per_K": {"a": {"300 K": null, "600 K": null, "900 K": null}, "c": {"300 K": null, "600 K": -166, "900 K": -134}}, "undoped_conductivity_over_relaxation_time_1e18_per_ohm_m_s": {"300 K": null, "600 K": 1.6, "900 K": 5.0}, "undoped_conductivity_over_relaxation_time_by_axis_1e18_per_ohm_m_s": {"a": {"300 K": null, "600 K": 1.5, "900 K": 4.6}, "c": {"300 K": null, "600 K": 1.8, "900 K": 6.0}}, "undoped_carriers_of_each_sign_per_cm3": {"300 K": 4.4e+17, "600 K": 6.7e+18, "900 K": 2.5e+19}, "fermi_level_below_the_valence_band_top_eV": {"300 K": [-0.04, 0.04, 0.15, 0.41], "600 K": [-0.05, -0.01, 0.12, 0.4], "900 K": [-0.05, -0.04, 0.08, 0.39]}, "conductivity_mass_in_electron_masses": {"300 K": [0.17, 0.19, 0.27, 0.47], "600 K": [0.24, 0.25, 0.3, 0.48], "900 K": [0.31, 0.32, 0.34, 0.5]}, "seebeck_mass_in_electron_masses": {"300 K": [0.29, 0.33, 0.69, 0.77], "600 K": [null, 0.54, 0.73, 0.82], "900 K": [0.7, 0.71, 0.77, 0.87]}, "highest_power_factor_over_relaxation_time_1e10_W_per_m_K2_s": {"300 K": 9.2, "600 K": null, "900 K": 41}, "doping_at_that_power_factor_per_cm3": {"300 K": 2e+20, "600 K": null, "900 K": 4e+20}, "seebeck_coefficient_at_that_power_factor_microvolt_per_K": {"300 K": 69, "600 K": null, "900 K": 128}, "with_a_coefficient_of_at_least_100_microvolt_per_K": {"highest_power_factor_over_relaxation_time_1e10_W_per_m_K2_s": {"300 K": 8.0}, "doping_at_that_power_factor_per_cm3": {"300 K": 7e+19}, "seebeck_coefficient_at_that_power_factor_microvolt_per_K": {"300 K": 100}}, "gap_of_these_bands_eV": 0.16}, "structure": {"cell": {"a": 4.42, "c": 24.235}, "sites": [["Pb", "3a", 0, 0, 0], ["Sn", "3a", 0, 0, 0.172], ["Te", "3a", 0, 0, 0.5937], ["Te", "3a", 0, 0, 0.7713]], "relaxed_in": "r²SCAN+rVV10", "starting_structure": "a calculated one from the Alexandria database"}, "ground_state": {"method": "r²SCAN+rVV10", "program": "dft", "energy_above_hull_meV_per_atom": 58, "magnetic_order": "none"}, "notes_on_the_results": {"notes": ["The bands are r²SCAN's, corrected by a fit to HSE06's own levels at 53 k-points. Near the edges the fit misses a point that is left out of it by about 4 meV, on average.", "The bands have a gap of 0.16 eV, against a gap of 0.03 eV in r²SCAN with spin–orbit coupling.", "Within 0.3 eV of their top, the valence bands have maxima at a point near k = (0, 0.04, 0.02) (one valley, with one spin), at a point near k = (0, 0.16, 1.34) (6 valleys, with one spin, 0.08 eV lower) and at a point near k = (0, 0.16, 1.38) (6 valleys, with one spin, 0.19 eV lower). Here k is in the reciprocal axes of the conventional cell. Valleys with a barrier of under 15 meV between them count as one. Where the coupling parts the spins, a valley that is named for a point may lie beside it. Where two bands cross, the interpolation can make the crossing look like a valley.", "The sums count the calculated bands' states within 1.2 eV of the band edges, with BoltzTraP2's limit on the Fermi function's argument (fd._FD_XMAX) set to 60. For the second set, our script finds the mean squared velocity at each energy in bins of 0.005 meV, on up to eight randomly shifted k-meshes.", "BoltzTraP2 interpolated the bands from 3,343 k-points that symmetry leaves distinct, and misses further points near the edges by about 2 meV. The crystal's lattice planes lie up to 8.1 Å apart, so each k-point near a band edge was put on a line of 16 across the zone, at right angles to those planes. As a check, the sums were repeated with lines of half as many, and with a Fourier series that is smoother from one line to the next, and on a coarser mesh of the interpolated bands, each time with other random shifts. That changes the given tables of Seebeck coefficients and conductivities by 5% or less, with a coefficient's size taken as at least 86 μV/K and at most 500. Any that it changes by over 5%, or doesn't give, is null, as is an axis's coefficient wherever its conductivity is. So is any mass or power factor that rests on one, or itself changes by over 10%, or whose best doping isn't settled.", "The undoped crystal's own electrons and holes change the coefficient by 10 μV/K or more up to 10¹⁸ per cm³ at 300 K, up to 10¹⁹ at 600 K and up to 10²⁰ at 900 K, and the second set's often at heavier doping and lower temperature too. Those values, of which some even have their sign reversed, hang on the gap, and on giving electrons and holes the same relaxation time.", "The undoped values hang on the gap, and the coefficient above all on the assumption that electrons and holes have the same relaxation time. At 900 K the two sets disagree even in its sign, so the bands alone don't settle it.", "The highest power factor is sought among the dopings of 10¹⁷ to 10²¹ per cm³ that give the coefficient the carriers' own sign, and leave the Fermi level within 0.5 eV of the gap. At 300 K its coefficient is under 100 μV/K in size, so the carriers' own conduction of heat would leave a poor thermoelectric.", "The remaining notes are on the crystal's structure and ground state.", "Another structure of this formula, one from the Materials Project in space group R-3m, lies 53 meV per atom below the crystal."]}, "run_times": {"this_property": ["r²SCAN single point, 2 runs (4 atoms): 5 s (75 k-points) and 8 s (338 k-points) on 4 vCPUs (AMD EPYC).", "r²SCAN single point with band energies, 4 runs (4 atoms, 196 k-points): from 7 s (bands at 26 k-points) to 13 s (bands at 99 k-points) on 4 vCPUs (AMD EPYC), summing to 36 s.", "r²SCAN+SOC single point with band energies, 20 runs (4 atoms, 196 k-points): from 9 s (bands at 42 k-points) to 91 s (bands at 210 k-points) on 16 vCPUs, summing to 15 min.", "r²SCAN+SOC single point with band energies, 3 runs (4 atoms, 196 k-points): from 13 s (bands at 4 k-points) to 20 s (bands at 8 k-points) on 4 vCPUs (AMD EPYC), summing to 51 s.", "Gaussian-process model of a hybrid's correction to the bands, 3 runs: 2 s each on 4 vCPUs (AMD EPYC), summing to 6 s.", "HSE06+SOC single point with band energies, 2 runs (4 atoms, 49 k-points, light settings): 86 s (bands at 20 k-points) and 91 s (bands at 25 k-points) on 16 vCPUs (AMD EPYC).", "BoltzTraP2, band interpolation and Boltzmann transport, 2 runs (4 atoms, 8 bands, 3,343 irreducible k-points): 4.2 to 4.3 min each on 16 vCPUs (AMD EPYC).", "BoltzTraP2, band interpolation and Boltzmann transport, 2 runs (4 atoms, 8 bands): 2.1 min (2,079 irreducible k-points) and 2.2 min (3,343 irreducible k-points) on 4 vCPUs (AMD EPYC).", "BoltzTraP2, band interpolation and search for valleys (4 atoms, 8 bands, 622 irreducible k-points): 34 s on 4 vCPUs (AMD EPYC).", "Together these used 7.4 vCPU-hours."]}}